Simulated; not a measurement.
{"formula": "Ca2MoO4F", "space_group": "C2/m", "property": "magnetic ground state among collinear orders", "method": {"name": "r²SCAN+U (U = 2.7 eV on Mo)", "program": "dft", "known_error": "On oxides and halides with a U in our tests, it told rightly whether a magnet has a net moment or is an antiferromagnet in 158 of 184, missed measured ordered moments by 0.3 μB on average, and gave an order to 10 of 11 that really have none. Its competing phases and elements may have used any of our builds. Put on one zero, their energies agreed within 0.13 meV per atom in nine of ten, but about one magnetic run in fifty ended in another state."}, "notes": ["The moments are spins alone, and a site's is that within a sphere whose radius is about 0.4 of its atom's shortest bond. That holds only a third to three quarters of a 4d or 5d ion's spin.", "A label such as O1 counts that element's sites, in the structure's order.", "The gap in r²SCAN+U may be too narrow, but a U on Mo or W can also open a gap in a crystal that is really a metal.", "A U can give moments to a compound with one d electron that really has none, as it does the metal SrVO₃, and VO₂, whose ions really pair."], "caution": "Some of these results are doubtful; see the notes after them.", "structure": {"cell": {"a": 9.96, "b": 3.184, "c": 6.665, "beta": 115.56}, "sites": [["Ca", "4i", 0.1787, 0, 0.693], ["Mo", "2a", 0, 0, 0], ["O", "4i", 0.1466, 0, 0.2921], ["O", "4i", 0.3882, 0, 0.0599], ["F", "2d", 0, 0.5, 0.5]], "relaxed_in": "r²SCAN+U (U = 2.7 eV on Mo)", "starting_structure": "a calculated one from the Alexandria database"}, "values": {"magnetic_order": "antiferromagnetic", "kind_of_order_is_decided_in_this_method": true, "net_moment_μB_per_formula_unit": 0.0, "site_moments_μB": {"Mo": [0.5, -0.5], "O1": [0.04, -0.04], "O2": [0.04, -0.04, 0.02, -0.02]}, "list_of_orders": [{"order": "spins opposed in none of the Mo–Mo pairs at 3.19 Å, all at 5.22 Å and none at 6.57 Å", "energy_meV_per_magnetic_atom": -1.4}, {"order": "spins opposed in none of the Mo–Mo pairs at 3.19 Å, all at 5.22 Å and half at 6.57 Å", "energy_meV_per_magnetic_atom": -1.3}, {"order": "spins opposed in none of the Mo–Mo pairs at 3.19 Å, all at 5.22 Å and all at 6.57 Å", "energy_meV_per_magnetic_atom": -1.3}, {"order": "spins opposed in none of the Mo–Mo pairs at 3.19 Å, half at 5.22 Å and half at 6.57 Å", "energy_meV_per_magnetic_atom": -0.7}, {"order": "parallel spins", "energy_meV_per_magnetic_atom": 0}, {"order": "the ground state's order (spins opposed in half of the Mo–Mo pairs at 3.19 Å, 3/4 at 5.22 Å and 3/4 at 6.57 Å)", "energy_meV_per_magnetic_atom": 1.4}, {"order": "spins opposed in all of the Mo–Mo pairs at 3.19 Å, half at 5.22 Å and half at 6.57 Å", "energy_meV_per_magnetic_atom": 15.0}]}, "ground_state": {"method": "r²SCAN+U", "program": "dft", "energy_above_hull_meV_per_atom": 78}, "notes_on_the_results": {"notes": ["By their coarse meshes of k-points, the list's energies can be several meV off.", "Spins are opposed in half of the Mo–Mo pairs at 3.18 Å.", "This is the lowest state found from 11 collinear starts. The list's distances and energies, per Mo, are from rougher runs with fewer k-points, on the structure relaxed from parallel spins. With the two compared states relaxed and with the full k-points, this state lies 3.0 meV per Mo below parallel spins. The order that is lowest in the list ends 1.7 meV per Mo above this one. The list leaves out further states, from −0.7 up.", "In its magnetic order, a distortion shifts atoms by up to 0.06 Å, which is averaged out in the structure that is given. Before that averaging, Mo has 6 O at 1.86 to 2.15 Å.", "The electrons with a U may settle in several states, and this is the lowest that a search found in this cell.", "A U works against bonds between atoms of Mo or W, and favours moments in their place. In our tests the U stretched the Mo–Mo pairs of four halides 0.6 to 0.7 Å beyond their measured lengths, which r²SCAN alone missed by 0.2 to 0.3. It stretched two other crystals' by 0.2, and left several as they were. In this crystal, atoms of Mo or W have moments, and their polyhedra share edges or faces. Not all such neighbours really bond. But if these do, their moments, their couplings and the gap may be false, and a form with shorter bonds may be more stable. An oxide may also seem much more stable than it is: of 36 with such moments, the U lowered the energy above the hull in 28, and by over 100 meV per atom in 11."]}}